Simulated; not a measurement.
{"formula": "La2O3", "space_group": "P-3m1", "property": "a dopant's or impurity's charge states, levels and formation energy", "of": {"defect": "Ge on La's site"}, "series": ["Guests on La's site in La2O3 (P-3m1)", "Ge on La's site in different crystals"], "results": {"r²SCAN": {"method": {"name": "r²SCAN supercell at one k-point, searched from several starting structures in PBEsol, with more supplied afterwards, corrected for its size, and set against HSE06's band edges, with the energies of the states that are stable or nearly so from a larger supercell of 120 atoms", "program": "VASP 6.6.1 for the supercells and the alignment of the band edges, and our DFT code for the host's permittivities, gap in HSE06 and competing phases, with our own scripts for the search, the relaxations and the size correction", "known_error": "As it's run here, 16 levels of single donors were 0.12 eV from measured ones on average, or 39% of their mean depth. It gave no value for 4 more, which may be the harder ones. The tests of the method as it's run here weren't blind: the calculation, and our rules for which values count, were refined after results on those cases had been seen, though nothing was fitted to them. With earlier builds and no larger supercell, a blind test missed our pass mark on 20 donors, whose depths were 0.15 eV from measured ones on average (75% of the mean depth). Formation energies were checked only for 8 interstitial 3d metals in Si, and were 0.43 eV (16%) from measured ones on average, and mostly too low.", "formation_energies": "They are VASP's, all lowered by 0.26 eV, which is our DFT code's difference from it on single points at a charge of +1, each with its own elements. That is because VASP's PAW files here are lighter. At a charge of −1 the shifted energy still lies about 0.17 eV below our DFT code's."}, "values": {"host_band_gap_in_HSE06_eV": 5.28, "stable_charges": [1, -1, -3], "further_charges_may_be_stable": true, "transition_levels": [{"charges": "+1/-1", "above_valence_band_eV": 3.24, "below_conduction_band_eV": 2.05}, {"charges": "-1/-3", "above_valence_band_eV": 4.48, "below_conduction_band_eV": 0.8}], "formation_energy_with_fermi_level_at_valence_band_top_eV": {"+1": 2.59, "0": 6.28, "-1": 9.07, "-2": 13.87, "-3": 18.03}, "formation_energy_with_fermi_level_in_mid_gap_eV": 5.23, "growth_for_these_energies": {"chemical_potentials_from_elements_at_0_K_eV": {"Ge": 0.0, "La": 0.0}}, "capture_of_a_carrier": {"charge_before": -1, "captures": "hole", "zero_phonon_line_eV": 2.78, "relaxation_energy_eV": 1.14, "mean_phonon_energy_meV": null, "huang_rhys_factor": null, "classical_barrier_to_nonradiative_capture_eV": null, "emission_peak_if_radiative_eV": 1.65, "emission_width_at_300_K_eV": null}}, "bader_charges": {"method": "Bader's partition of r²SCAN's density in our DFT code, on VASP's structures and spins, in units of e. They are usually much smaller than formal charges.", "by_the_cell's_charge": {"+1": {"guest": 2.4, "atom_that_it_replaces": 2.09, "nearest_neighbours": [{"element": "O", "count": 4, "mean_charge": -1.36, "in_the_perfect_crystal": -1.37}]}, "−1": {"guest": 1.26, "atom_that_it_replaces": 2.09, "nearest_neighbours": [{"element": "O", "count": 3, "mean_charge": -1.37, "in_the_perfect_crystal": -1.37}]}, "−3": {"guest": 0.22, "atom_that_it_replaces": 2.09, "nearest_neighbours": [{"element": "O", "count": 2, "mean_charge": -1.39, "in_the_perfect_crystal": -1.4}]}}}, "second_code": {"method": "Our DFT code repeated the stable states in r²SCAN as single points on VASP's structures and spins, with its own PAW files and its own energies of the elements. It then searched each for a lower electronic state, with the spin free and the atoms held. The structures, the band edges, any change in a larger supercell and any hydrogen-like estimate are taken from the first calculation, so those aren't checked.", "levels_above_valence_band": {"(+1/−1)": {"VASP_eV": 3.24, "dft_eV": 3.32, "difference_as_percent_of_the_gap": 1.6}, "(−1/−3)": {"VASP_eV": 4.48, "dft_eV": 4.47, "difference_as_percent_of_the_gap": -0.1}}, "formation_energy_from_the_elements_in_mid_gap": {"VASP_eV": 5.49, "dft_eV": 5.23, "difference_as_percent": -4.7}, "search_by_charge": {"+1": "It found no state more than 0.05 eV lower.", "−1": "It found no state more than 0.05 eV lower.", "−3": "It found no state more than 0.05 eV lower."}}, "g0w0": {"method": "Our DFT code ran G₀W₀ from r²SCAN, without spin–orbit coupling, on the host's own cell, with a k-mesh of 5×5×4, and on the defect's closed shells, with the supercell's 60 sites and one k-point. A closed shell's quasiparticle gives the level with the atoms held, and our own code corrects that for the cell's size, taking its charge as a point. VASP's energy of the relaxation that follows is added where an electron leaves, and subtracted where one arrives. A level that takes several electrons at once is the mean of its steps. These levels weren't converged in the cell's size or checked against measurements, and a d or f level can depend strongly on the functional from which G₀W₀ starts.", "host's_gap_eV": 5.56, "levels": {"(+1/−1)": {"r²SCAN's_level_as_percent_of_HSE06's_gap": 61, "G₀W₀'s_level_above_its_valence_band_eV": 3.43, "as_percent_of_its_gap": 62, "steps": [{"from_charge": 1, "to_charge": 0, "G₀W₀'s_level_with_the_atoms_held_eV": 5.42, "r²SCAN's_relaxation_energy_eV": 1.37}, {"from_charge": -1, "to_charge": 0, "G₀W₀'s_level_with_the_atoms_held_eV": 1.64, "r²SCAN's_relaxation_energy_eV": 1.14, "change_in_a_larger_supercell_eV": 0.03}]}}}}, "HSE06": {"method": {"name": "HSE06 supercell at one k-point, with the atoms relaxed from where r²SCAN left them after a search in PBEsol, and from the structures that were supplied afterwards, and corrected for its size, with r²SCAN's changes of energy in a larger supercell of 120 atoms", "program": "Our DFT code, after the semilocal runs in VASP 6.6.1, with our own scripts for the search, the relaxations and the size correction", "known_error": "As it's run here, 19 levels of single donors were 0.10 eV from measured ones on average, or 32% of their mean depth. It gave no value for 1 more, which may be the harder ones. The tests of the method as it's run here weren't blind: the calculation, and our rules for which values count, were refined after results on those cases had been seen, though nothing was fitted to them. With an earlier build of VASP, no larger supercell and the atoms held, a blind test missed our pass mark on 20 donors, whose depths were 0.13 eV from measured ones on average (59% of the mean depth)."}, "values": {"host_band_gap_eV": 5.23, "stable_charges": [1, -1, -3], "further_charges_may_be_stable": true, "transition_levels": [{"charges": "+1/-1", "above_valence_band_eV": 3.38, "below_conduction_band_eV": 1.85}, {"charges": "-1/-3", "above_valence_band_eV": 4.44, "below_conduction_band_eV": 0.79}]}}, "DD-RSH-CAM": {"method": {"name": "DD-RSH-CAM supercell at one k-point, with the atoms relaxed from where r²SCAN left them after a search in PBEsol, and from the structures that were supplied afterwards, and corrected for its size, with r²SCAN's changes of energy in a larger supercell of 120 atoms", "program": "Our DFT code, after the semilocal runs in VASP 6.6.1, with our own scripts for the search, the relaxations and the size correction", "known_error": "As it's run here, 20 levels of single donors were 0.15 eV from measured ones on average, or 50% of their mean depth, and mostly too deep. The tests of the method as it's run here weren't blind: the calculation, and our rules for which values count, were refined after results on those cases had been seen, though nothing was fitted to them. With an earlier build of VASP, no larger supercell and the atoms held, a blind test missed our pass mark on 17 donors, whose depths were 0.19 eV from measured ones on average (79% of the mean depth)."}, "values": {"host_band_gap_eV": 6.23, "stable_charges": [1, -1, -3], "further_charges_may_be_stable": true, "transition_levels": [{"charges": "+1/-1", "above_valence_band_eV": 4.22, "below_conduction_band_eV": 2.02}, {"charges": "-1/-3", "above_valence_band_eV": 5.11, "below_conduction_band_eV": 1.12}]}}}, "agreement": "The functionals r²SCAN, HSE06 and DD-RSH-CAM agree that this defect can turn positive (a donor level) or negative (an acceptor level), and that it is stable at a charge of +1, −1 and −3. A level counts here however deep it is, and needn't dope the crystal. Further charges may be stable in each. Of the levels that can be compared, (+1/−1) differs most: r²SCAN, HSE06 and DD-RSH-CAM put it 61%, 65% and 68% of the way up their gaps, and differ by 7% of the gap. These results aren't independent: they share the structures that were supplied, the hybrids otherwise start from r²SCAN's structures and spins, or from each other's, and try no other charge, and r²SCAN takes HSE06's band edges.", "formation_energy_from_the_elements_in_mid_gap": {"about": "The guest comes from its element at 0 K, and any atom that it replaces returns to its own, so no compound limits their chemical potentials. The Fermi level is in the middle of HSE06's gap, and each method has its own lowest charge there. The elements have r²SCAN's structures and magnetic orders in each method, but for weak moments and moves worth under 0.05 eV, and any change that r²SCAN found in a larger supercell is added in each. Unless it's noted otherwise, the r²SCAN and rev-vdW-DF2 values are VASP's, shifted by our DFT code's difference from it on single points in r²SCAN. The HSE06 value comes from the same code and supercells as its levels, with no dispersion forces. The rev-vdW-DF2 value comes from single points in VASP on r²SCAN's structures and spins, at each charge within 0.5 eV of the lowest in r²SCAN. HSE06's and rev-vdW-DF2's formation energies haven't been checked against measurements. HSE06's value rests on elemental La, and a hybrid is poorly suited to a metal with partly filled d bands. The shift of VASP's values is 0.26 eV downwards.", "r²SCAN": {"program": "VASP, shifted towards our DFT code", "charge": 1, "energy_eV": 5.23}, "HSE06": {"program": "our DFT code", "charge": 1, "energy_eV": 4.98, "by_charge_with_fermi_level_at_valence_band_top_eV": {"+1": 2.37, "−1": 9.12, "−3": 18.01}}, "rev-vdW-DF2": {"program": "VASP, shifted towards our DFT code", "charge": 1, "energy_eV": 5.42}, "agreement": {"on_the_sign": "they agree", "spread_eV": 0.44, "spread_as_percent_of_the_mean_size": 8}}, "explaining_quantities": {"about": "These are for the first supercell, and the charges that came out stable, except those whose energy is only an estimate. Each functional relaxes from the last one's structure, and stops once it's predicted to gain under 8 meV more (16 in r²SCAN, after its first step), so distances may be a few hundredths of an Å off its own minimum, or still the last one's. One k-point can split bonds that should be equal, by as much as 6% for a soft centre in a narrow gap, and so a splitting of that size doesn't show a real distortion. A guest's move off its site may be false too. Orbitals are Kohn–Sham ones at the supercell's one k-point, which misses the band edges, and count from that functional's own valence-band top with no correction for the cell's charge, so they aren't transition levels. The nearest atoms needn't all be bonded.", "host_band_edges_on_r²SCAN's_structure_with_the_mean_potentials_aligned": {"r²SCAN": {"valence_band_top_eV": 0.0, "conduction_band_bottom_eV": 4.24}, "HSE06": {"valence_band_top_eV": -0.69, "conduction_band_bottom_eV": 4.59}}, "host_static_permittivity_in_r²SCAN_principal_values": [26.0, 26.0, 26.7], "r²SCAN": {"moments_and_shares": "within VASP's atomic spheres", "nearest_atoms_of_the_replaced_atom_Å": {"O": [2.36, 2.36, 2.36, 2.45, 2.73, 2.73, 2.73]}, "by_charge": {"+1": {"nearest_atoms_Å": {"O": [1.77, 1.77, 1.77, 1.82], "La": [3.43, 3.43, 3.43]}, "guest_off_its_site_Å": 0.76, "largest_move_of_a_host_atom_Å": 0.55, "the_cell's_moment_μB": 0, "highest_filled_orbital": {"eV": 0.06, "percent_on_the_guest": 0}, "lowest_empty_orbital": {"eV": 4.13, "percent_on_the_guest": 12}}, "-1": {"nearest_atoms_Å": {"O": [1.97, 1.97, 1.97, 3.01, 3.01, 3.01, 3.52]}, "guest_off_its_site_Å": 0.11, "largest_move_of_a_host_atom_Å": 0.96, "the_cell's_moment_μB": 0, "highest_filled_orbital": {"eV": 1.46, "percent_on_the_guest": 35}, "lowest_empty_orbital": {"eV": 4.28, "percent_on_the_guest": 0}}, "-3": {"nearest_atoms_Å": {"O": [2.01, 2.07, 2.6, 3.35], "La": [3.16, 3.26, 3.37]}, "guest_off_its_site_Å": 1.0, "largest_move_of_a_host_atom_Å": 0.86, "the_cell's_moment_μB": 0, "highest_filled_orbital": {"eV": 2.75, "percent_on_the_guest": 40}, "lowest_empty_orbital": {"eV": 4.35, "percent_on_the_guest": 1}}}}, "HSE06": {"moments_and_shares": "Hirshfeld's and Voronoi's, in our DFT code", "nearest_atoms_of_the_replaced_atom_Å": {"O": [2.36, 2.36, 2.36, 2.44, 2.73, 2.73, 2.73]}, "by_charge": {"+1": {"nearest_atoms_Å": {"O": [1.76, 1.76, 1.76, 1.81], "La": [3.42, 3.42, 3.42]}, "guest_off_its_site_Å": 0.77, "largest_move_of_a_host_atom_Å": 0.56, "the_cell's_moment_μB": 0, "highest_filled_orbital": {"eV": 0.04, "percent_on_the_guest": 0}, "lowest_empty_orbital": {"eV": 5.24, "percent_on_the_guest": 6}}, "-1": {"nearest_atoms_Å": {"O": [1.97, 1.97, 1.97, 3.05, 3.05, 3.05, 3.52]}, "guest_off_its_site_Å": 0.09, "largest_move_of_a_host_atom_Å": 0.99, "the_cell's_moment_μB": 0, "highest_filled_orbital": {"eV": 1.67, "percent_on_the_guest": 39}, "lowest_empty_orbital": {"eV": 5.33, "percent_on_the_guest": 0}}, "-3": {"nearest_atoms_Å": {"O": [2.0, 2.06, 2.61, 3.39], "La": [3.15, 3.26, 3.36]}, "guest_off_its_site_Å": 1.02, "largest_move_of_a_host_atom_Å": 0.89, "the_cell's_moment_μB": 0, "highest_filled_orbital": {"eV": 3.16, "percent_on_the_guest": 44}, "lowest_empty_orbital": {"eV": 5.38, "percent_on_the_guest": 3}}}}, "DD-RSH-CAM": {"moments_and_shares": "Hirshfeld's and Voronoi's, in our DFT code", "nearest_atoms_of_the_replaced_atom_Å": {"O": [2.36, 2.36, 2.36, 2.44, 2.73, 2.73, 2.73]}, "by_charge": {"+1": {"nearest_atoms_Å": {"O": [1.75, 1.75, 1.75, 1.79], "La": [3.4, 3.4, 3.4]}, "guest_off_its_site_Å": 0.79, "largest_move_of_a_host_atom_Å": 0.57, "the_cell's_moment_μB": 0, "highest_filled_orbital": {"eV": 0.01, "percent_on_the_guest": 0}, "lowest_empty_orbital": {"eV": 6.3, "percent_on_the_guest": 4}}, "-1": {"nearest_atoms_Å": {"O": [1.93, 1.93, 1.93, 3.08, 3.08, 3.08, 3.53]}, "guest_off_its_site_Å": 0.06, "largest_move_of_a_host_atom_Å": 1.03, "the_cell's_moment_μB": 0, "highest_filled_orbital": {"eV": 2.09, "percent_on_the_guest": 43}, "lowest_empty_orbital": {"eV": 6.35, "percent_on_the_guest": 0}}, "-3": {"nearest_atoms_Å": {"O": [1.97, 2.01, 2.67, 3.45], "La": [3.13, 3.26, 3.36]}, "guest_off_its_site_Å": 1.03, "largest_move_of_a_host_atom_Å": 0.93, "the_cell's_moment_μB": 0, "highest_filled_orbital": {"eV": 3.5, "percent_on_the_guest": 44}, "lowest_empty_orbital": {"eV": 6.38, "percent_on_the_guest": 3}}}}}, "structure": {"host": {"relaxed_in": "r²SCAN", "relaxed_by": "our DFT code", "cell": {"a": 3.935, "c": 6.127}, "sites": [["La", "2d", "1/3", "2/3", 0.2462], ["O", "1a", 0, 0, 0], ["O", "2d", "1/3", "2/3", 0.6461]], "starting_structure": "a calculated one from the Materials Project"}, "defect_in_r²SCAN": {"supercell_vectors_Å": [[7.871, 0.0, -6.127], [-3.935, 6.816, -6.127], [3.935, 6.816, 6.127]], "the_16_nearest_atoms_from_the_guest_by_charge_Å": {"+1": [["O", 1.5, -0.9, -0.28], ["O", -1.53, -0.85, -0.27], ["O", 0.03, 1.75, -0.28], ["O", 0.0, 0.0, 1.82], ["La", -2.03, -1.11, 2.53], ["La", 0.05, 2.32, 2.53], ["La", 1.98, -1.2, 2.53], ["O", 2.33, 1.2, -2.41], ["O", -2.2, 1.42, -2.42], ["O", -0.13, -2.62, -2.42], ["La", -1.9, -3.35, -0.76], ["La", 3.85, 0.03, -0.76], ["La", -1.95, 3.32, -0.76], ["La", 1.9, -3.39, -0.82], ["La", -3.88, 0.06, -0.82], ["La", 1.99, 3.34, -0.82]], "-1": [["O", 1.53, -0.89, 0.86], ["O", -1.54, -0.88, 0.85], ["O", 0.01, 1.78, 0.85], ["O", 2.26, 1.3, -1.49], ["O", 0.0, -2.62, -1.48], ["O", -2.27, 1.31, -1.48], ["O", 0.0, 0.0, 3.52], ["O", -0.01, 0.0, -3.63], ["La", 1.95, -1.1, -2.9], ["La", -0.02, 2.24, -2.9], ["La", -1.94, -1.14, -2.9], ["La", 1.92, -3.31, 0.13], ["La", 1.91, 3.32, 0.12], ["La", -3.83, 0.0, 0.13], ["La", 3.85, 0.07, 0.11], ["La", -1.99, 3.3, 0.11]], "-3": [["O", 1.17, -1.62, 0.18], ["O", 1.17, 0.84, -1.49], ["O", -0.98, 2.36, 0.48], ["La", 3.14, -0.27, -0.14], ["La", 1.13, 3.06, -0.04], ["O", -0.96, -0.46, 3.18], ["La", 1.14, -1.43, 2.83], ["La", -0.87, 1.87, 2.79], ["La", 0.98, -1.6, -2.96], ["O", -3.05, -1.64, 0.64], ["O", -0.85, -3.02, -1.76], ["La", -0.98, 1.89, -3.02], ["O", -3.19, 0.88, -1.76], ["O", 3.13, 2.01, 0.56], ["O", -0.89, -0.38, -3.7], ["O", 3.15, -0.4, 2.2]]}}}, "notes": {"on all the methods": ["Charges from +1 to −3 were calculated, in a supercell of 60 atoms whose images lie 10.0 Å apart. There, at one mean-value k-point, away from Γ, VASP relaxed 52 defect structures with PBEsol, and then, with r²SCAN, the best at each charge that the defect held. A relaxation stops, often at its first step in the second functional, once it is predicted to gain under 4 meV more in the first or 8 meV in the second (16 after its first step), and that gain is counted. One that runs out of steps may have up to 50 meV left. The size correction (after Kumagai and Oba) uses a static permittivity of 26 to 27 by axis. Of the structures in PBEsol, 36 began from random distortions, at charges of +1, 0 and −1, and one of these came to no usable end. Where PBEsol left other forms near the best there, the lowest few were relaxed in r²SCAN too. Last, two in PBEsol began from the best structure of a nearby charge. That stage, with its finds carried to nearby charges, lowered the first supercell's own state by 0.07 eV at −1. After all that, two more structures were supplied, since other runs of ours suggested a lower state or a further stable charge. At −2 and −3 there were two from a separate search of ours for the same defect, in r²SCAN and HSE06, whose moves of the atoms were copied from a wider supercell. Each was relaxed in r²SCAN in the first supercell and, if it was sound there, in the larger one, which decides. At −2 and −3 it gave the only state that the defect holds by itself in r²SCAN. This study's search in PBEsol hadn't reached −2 and −3. No such find was supplied at other charges, whose changes in the larger supercell stay as they were.", "Only the nearest neighbours are listed, so longer bonds may be left out.", "Every value leaves out spin–orbit coupling, which in r²SCAN hardly changes the host's gap.", "The host was relaxed with its symmetry kept. On a coarser k-mesh that both codes took, VASP's gap with the supercell's PAW files differs from our DFT code's in HSE06 by +0.012 eV (+0.2%), and in DD-RSH-CAM by +0.013 eV (+0.2%).", "DD-RSH-CAM's share of exact exchange comes from the electronic permittivity in r²SCAN, and wasn't made self-consistent. Fitted to the screening in the random-phase approximation on r²SCAN's bands, its inverse range is 1.44 Å⁻¹.", "The search can still miss a lower structure. In 91 settled defects of a random sample, twelve further random starting structures at each charge that they held lowered the least energy at some Fermi level by over 0.1 eV in 11, in r²SCAN's first supercell. The median of those falls was 0.4 eV (17% of the gap), and the largest 1.9 eV. Counting unstable charges too, 27 of 424 states fell by over 0.1 eV. This record's values include no such further random structures.", "At a charge of −1, the stage with random starts replaced the search's earlier state, for a gain of under 0.5 eV. That earlier state didn't go on to any larger supercell or hybrid, where it could be the lower. ", "To scale any error here, 0.1 eV is 1.9% of this crystal's gap in HSE06. The tests and other runs of ours that the methods' notes cite mostly used earlier builds of the programs."], "on r²SCAN": ["Aligned by the mean electrostatic potential, HSE06's valence-band top lies 0.69 eV below r²SCAN's, and its conduction-band bottom 0.35 eV above r²SCAN's, whose gap is 4.24 eV with the supercell's settings. Unless it is said below, a deep level stays put while those edges move, so its depth changes by that edge's shift.", "With r²SCAN, VASP also relaxed the states that are stable or nearly so in a larger supercell, of 120 atoms whose images lie 13.6 Å apart, and corrected them likewise. That changed their energies by +0.02 eV at +1, +0.03 eV at 0, +0.06 eV at −1, +0.04 eV at −2 and +0.11 eV at −3. The results include those changes, while the structures and the relaxation that follows a capture are the first cell's. Any other charge takes the change of the nearest one that was repeated. Counting from the valence-band top, the first cell alone gave (+1/−1) at 3.22 eV; (−1/−3) at 4.45 eV.", "The level (+1/−1) takes more than one electron at once (negative U), and there the charge 0 lies 0.45 eV higher. The level (−1/−3) takes more than one electron at once (negative U), and there the charge −2 lies 0.32 eV higher.", "At a charge of +1, it has 4 O at 1.77 to 1.82 Å, where La had 7 O at 2.37 to 2.73 Å (of which 3 O are now 3.56 Å away), and lies 0.8 Å off the site. At a charge of −1, it has 3 O at 1.97 Å, where La had 7 O at 2.37 to 2.73 Å (of which 4 O are now 3.01 to 3.52 Å away), and one O atom has moved 1.0 Å away from the defect's site. At a charge of −3, it has 2 O at 2.01 to 2.07 Å, where La had 7 O at 2.37 to 2.73 Å (of which 5 O are now 2.60 to 3.75 Å away), and lies 1.0 Å off the site, and one O atom has moved 0.9 Å away from the defect's site.", "At a charge of −1 the defect can capture a hole from the valence-band top, which frees 2.78 eV. The atoms then move, by 7.9 amu^½ Å in mass-weighted distance, and give 1.14 eV to phonons, so the emission peaks at 1.65 eV. Of that relaxation, 0.34 eV is the correction for the cell's size, mostly for the ions' polarisation beyond it. The motion and its forces are only those within the cell. Any error in HSE06's gap passes into these energies. So this capture's relaxation probably includes a step from one well to another, which one pair of parabolas doesn't describe, and no phonon energy, Huang–Rhys factor, barrier or width is given. This capture is at the level (0/−1), 2.78 eV above the valence-band top and 2.50 eV below the conduction-band bottom. That isn't among the levels above, since the state at a charge of 0 misses being stable by 0.45 eV where it comes nearest. In that state, with one unpaired electron and 86% of the atoms' spin on one Ge and three O, it has 4 O at 1.89 to 1.93 Å, where La had 7 O at 2.37 to 2.73 Å (of which 3 O are now 3.36 Å away), and lies 0.5 Å off the site. The hole is taken from its band's edge, though by this method it first traps itself in this crystal, by 0.55 eV, which would lower the zero-phonon line by as much. In our tests of an earlier version of this method in GaN, emission peaks were 0.15 to 0.9 eV too low, or 4 to 26% of its gap.", "Much of the conduction-band bottom lies on La, whose 4f levels r²SCAN misplaces, so the defect's levels are less sure than usual. The study stops at a charge of −3, though the defect may have room for more electrons. So a level may be missing, and the formation energy too high where the Fermi level is high.", "HSE06 often makes so wide a gap too narrow, by a few tenths of an eV or, in the widest, by over 2 eV, so levels may lie further from one edge or both than is given, and one just inside the true gap may be missed. The edges' error also passes into the formation energies of charged states, and of those with a shallow or localised carrier.", "The formation energies count from the elements at 0 K, and not from a real growth, since a compound that limits that is held out so that predictions can be checked on it. So they don't tell how readily the defect forms, and may be below zero."], "on HSE06": ["Our DFT code then relaxed the perfect cell and five of the defect's structures in HSE06, on the same lattice. The perfect cell's atoms moved by up to 0.01 Å, which gained 0.01 eV, and the defect's structures were given the same moves beforehand. The valence-band top and the gap of 5.23 eV are HSE06's by our DFT code for the crystal's own cell, whose atoms were relaxed likewise, but on a k-mesh and with its symmetry kept. That narrowed the gap by 0.05 eV.", "At each structure's end our DFT code searched for a lower electronic state, with the net spin free. The atoms were held in that search, so it can miss a state that is lower only once they have moved. For the states that count it found none more than 0.03 eV lower.", "Last, this hybrid relaxed the defect straight from each supplied structure. At −2 and −3 that gave the state that counts, whose gain on relaxing is from there.", "With r²SCAN, VASP also relaxed the states that are stable or nearly so in a larger supercell, of 120 atoms whose images lie 13.6 Å apart, and corrected them likewise. That changed their energies by +0.02 eV at +1, +0.03 eV at 0, +0.06 eV at −1, +0.04 eV at −2 and +0.11 eV at −3. HSE06 wasn't run in that cell, and its energies at those charges are given the same changes. Any other charge takes the change of the nearest one that was repeated.", "As the Fermi level rises through the gap, the defect's charge goes from +1 to −1, then −3. (+1/−1) lies 3.38 eV above the valence-band top and 1.85 eV below the conduction-band bottom. It takes more than one electron at once (negative U), and there the charge 0 lies 0.61 eV higher. (−1/−3) lies 4.44 eV above the valence-band top and 0.79 eV below the conduction-band bottom. It takes more than one electron at once (negative U), and there the charge −2 lies 0.32 eV higher.", "Counting from the valence-band top, the study from r²SCAN's energies, in HSE06's gap of 5.28 eV on r²SCAN's structure, has (+1/−1) at 3.24 eV; (−1/−3) at 4.48 eV.", "At a charge of +1, it has 4 O at 1.76 to 1.81 Å, where La had 7 O at 2.36 to 2.73 Å (of which 3 O are now 3.59 Å away), and lies 0.8 Å off the site. At a charge of −1, it has 3 O at 1.97 Å, where La had 7 O at 2.36 to 2.73 Å (of which 4 O are now 3.05 to 3.52 Å away), and one O atom has moved 1.0 Å away from the defect's site. At a charge of −3, it has 2 O at 2.00 to 2.06 Å, where La had 7 O at 2.36 to 2.73 Å (of which 5 O are now 2.61 to 3.77 Å away), and lies 1.0 Å off the site, and one O atom has moved 0.9 Å away from the defect's site.", "The defect's own relaxation in HSE06 gained 0.02 eV at +1, 0.02 eV at 0, 0.03 eV at −1, 0.74 eV at −2 and 0.95 eV at −3.", "The following capture's numbers are only for information, and aren't settled, since one of its two states isn't counted as stable. At a charge of −3 the defect can capture a hole from the valence-band top, which frees 4.13 eV. The atoms then move, by 4.0 amu^½ Å in mass-weighted distance, and give 0.82 eV to phonons, so the emission peaks at 3.31 eV. Of that relaxation, 0.32 eV is the correction for the cell's size, mostly for the ions' polarisation beyond it. The motion and its forces are only those within the cell. By the forces that set off that motion, the phonons' mean energy is 50 meV, and so the Huang–Rhys factor is 16. That makes the band 0.47 eV wide at half its height in the cold, and 0.55 eV at 300 K. The two states' parabolas cross 3.4 eV up, which is the classical barrier to capture without light. Any error in HSE06's gap passes into these energies. This capture is at the level (−2/−3), 4.13 eV above the valence-band top and 1.11 eV below the conduction-band bottom. That isn't among the levels above, since the state at a charge of −2 misses being stable by 0.32 eV where it comes nearest. In that state, with one unpaired electron and 41% of the atoms' spin on one Ge, it has 2 O at 1.93 to 1.98 Å, where La had 7 O at 2.36 to 2.73 Å (of which 5 O are now 2.65 to 3.60 Å away), and lies 0.9 Å off the site, and one O atom has moved 0.9 Å away from the defect's site.", "Much of the conduction-band bottom lies on La, whose 4f levels r²SCAN misplaces, so the defect's levels are less sure than usual. The study stops at a charge of −3, though the defect may have room for more electrons. So a level may be missing where the Fermi level is high.", "HSE06 often makes so wide a gap too narrow, by a few tenths of an eV or, in the widest, by over 2 eV, so levels may lie further from one edge or both than is given, and one just inside the true gap may be missed."], "on DD-RSH-CAM": ["Our DFT code then relaxed the perfect cell and five of the defect's structures in DD-RSH-CAM, on the same lattice. The perfect cell's atoms moved by up to 0.01 Å, which gained 0.03 eV, and the defect's structures were given the same moves beforehand. The valence-band top and the gap of 6.23 eV are DD-RSH-CAM's by our DFT code for the crystal's own cell, whose atoms were relaxed likewise, but on a k-mesh and with its symmetry kept. That narrowed the gap by 0.07 eV. DD-RSH-CAM's share of exact exchange falls from 100% at short range to 22% at long range, which is the inverse of the crystal's electronic permittivity, and is half way between at 0.3 Å.", "At each structure's end our DFT code searched for a lower electronic state, with the net spin free. The atoms were held in that search, so it can miss a state that is lower only once they have moved. For the states that count it found none more than 0.03 eV lower.", "Last, this hybrid relaxed the defect straight from each supplied structure. At −2 and −3 that gave the state that counts, whose gain on relaxing is from there.", "With r²SCAN, VASP also relaxed the states that are stable or nearly so in a larger supercell, of 120 atoms whose images lie 13.6 Å apart, and corrected them likewise. That changed their energies by +0.02 eV at +1, +0.03 eV at 0, +0.06 eV at −1, +0.04 eV at −2 and +0.11 eV at −3. DD-RSH-CAM wasn't run in that cell, and its energies at those charges are given the same changes. Any other charge takes the change of the nearest one that was repeated.", "As the Fermi level rises through the gap, the defect's charge goes from +1 to −1, then −3. (+1/−1) lies 4.22 eV above the valence-band top and 2.02 eV below the conduction-band bottom. It takes more than one electron at once (negative U), and there the charge 0 lies 0.63 eV higher. (−1/−3) lies 5.11 eV above the valence-band top and 1.12 eV below the conduction-band bottom. It takes more than one electron at once (negative U), and there the charge −2 lies 0.30 eV higher.", "Counting from the valence-band top, the study from r²SCAN's energies, in HSE06's gap of 5.3 eV, has (+1/−1) at 3.24 eV; (−1/−3) at 4.48 eV. That puts (+1/−1) 2.05 eV and (−1/−3) 0.81 eV below HSE06's conduction-band bottom.", "At a charge of +1, it has 4 O at 1.75 to 1.79 Å, where La had 7 O at 2.36 to 2.73 Å (of which 3 O are now 3.62 Å away), and lies 0.8 Å off the site. At a charge of −1, it has 3 O at 1.93 Å, where La had 7 O at 2.36 to 2.73 Å (of which 4 O are now 3.08 to 3.53 Å away), and one O atom has moved 1.0 Å away from the defect's site. At a charge of −3, it has 2 O at 1.97 to 2.01 Å, where La had 7 O at 2.36 to 2.73 Å (of which 5 O are now 2.67 to 3.79 Å away), and lies 1.0 Å off the site, and one O atom has moved 0.9 Å away from the defect's site.", "The defect's own relaxation in DD-RSH-CAM gained 0.07 eV at +1, 0.05 eV at 0, 0.09 eV at −1, 0.77 eV at −2 and 0.99 eV at −3.", "The following capture's numbers are only for information, and aren't settled, since one of its two states isn't counted as stable. At a charge of −3 the defect can capture a hole from the valence-band top, which frees 4.82 eV. The atoms then move, by 4.1 amu^½ Å in mass-weighted distance, and give 0.84 eV to phonons, so the emission peaks at 3.97 eV. Of that relaxation, 0.32 eV is the correction for the cell's size, mostly for the ions' polarisation beyond it. The motion and its forces are only those within the cell. By the forces that set off that motion, the phonons' mean energy is 51 meV, and so the Huang–Rhys factor is 17. That makes the band 0.49 eV wide at half its height in the cold, and 0.56 eV at 300 K. The two states' parabolas cross 4.7 eV up, which is the classical barrier to capture without light. Any error in DD-RSH-CAM's gap passes into these energies. This capture is at the level (−2/−3), 4.82 eV above the valence-band top and 1.42 eV below the conduction-band bottom. That isn't among the levels above, since the state at a charge of −2 misses being stable by 0.30 eV where it comes nearest. In that state, with one unpaired electron and 40% of the atoms' spin on one Ge, it has 2 O at 1.89 to 1.94 Å, where La had 7 O at 2.36 to 2.73 Å (of which 5 O are now 2.70 to 3.66 Å away), and lies 0.9 Å off the site, and one O atom has moved 0.9 Å away from the defect's site.", "Much of the conduction-band bottom lies on La, whose 4f levels r²SCAN misplaces, so the defect's levels are less sure than usual. The study stops at a charge of −3, though the defect may have room for more electrons. So a level may be missing where the Fermi level is high.", "In our tests on oxides of Zn, Cd or main-group metals, DD-RSH-CAM's gap was usually wider than the measured one, in nine of them by 0.7 eV on average. So this gap may be too wide, and levels may lie nearer one edge or both than is given."]}, "run_times": ["HSE06 single point, with a search for lower states, in our DFT code, 2 runs (60 atoms): 315 to 811 s each on 8 vCPUs (AMD EPYC, Intel Xeon).", "HSE06 relaxation, with a search for lower states, in our DFT code, 4 runs (60 atoms): 194 to 2,630 s each on 8 vCPUs (AMD EPYC, Intel Xeon).", "HSE06 band edges of the host in our DFT code (5 atoms): 12 s on 16 vCPUs (AMD EPYC).", "HSE06 relaxation of the host's own cell in our DFT code (5 atoms): 23 s on 8 vCPUs (AMD EPYC).", "HSE06 band edges of the host in our DFT code (5 atoms): 26 s on 8 vCPUs (AMD EPYC).", "HSE06 relaxation, with a search for lower states, in our DFT code, 3 runs (60 atoms): 15 to 24 s each on one H200.", "DD-RSH-CAM single point, with a search for lower states, in our DFT code, 2 runs (60 atoms): 382 to 1,305 s each on 8 vCPUs (AMD EPYC, Intel Xeon).", "DD-RSH-CAM relaxation, with a search for lower states, in our DFT code, 4 runs (60 atoms): 399 to 3,620 s each on 8 vCPUs (AMD EPYC, Intel Xeon).", "DD-RSH-CAM band edges of the host in our DFT code (5 atoms): 14 s on 16 vCPUs (AMD EPYC).", "DD-RSH-CAM relaxation of the host's own cell in our DFT code (5 atoms): 40 s on 8 vCPUs (Intel Xeon).", "DD-RSH-CAM band edges of the host in our DFT code (5 atoms): 98 s on 8 vCPUs (Intel Xeon).", "DD-RSH-CAM relaxation, with a search for lower states, in our DFT code, 3 runs (60 atoms): 23 to 35 s each on one H200.", "HSE06 single point of a reference in our DFT code, 2 runs (2 to 4 atoms): 20 to 67 s each on 8 vCPUs (AMD EPYC).", "r²SCAN single point, with a search for lower states, in our DFT code, 4 runs (60 atoms): 45 to 141 s each on 8 vCPUs (AMD EPYC, Intel Xeon).", "r²SCAN single point of a reference in our DFT code, 2 runs (2 to 4 atoms): 4 to 5 s each on 8 vCPUs (AMD EPYC).", "G₀W₀ of the host in our DFT code (5 atoms): 14 s on 16 vCPUs (AMD EPYC).", "G₀W₀ of a doped supercell in our DFT code, 2 runs (60 atoms): 104 to 240 s each on 16 vCPUs (Intel Xeon)."]}